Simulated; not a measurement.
{"film": "amorphous InGaZnO₄", "defect": "one added H", "series": "Added H atoms in amorphous InGaZnO₄, from site to site", "method": "Plane-wave PAW DFT in our DFT code, at the one k-point (¼, ¼, ¼) and at the film's own fixed lattice. r²SCAN found the structures, with the middle of a smooth cutoff at 330 eV in the searches and then at 540 eV. HSE06, DD-PBE0 and HISS are single points at those structures, at 510 eV. DD-PBE0 has 1/ε∞ = 0.276 of exact exchange, by the film's calculated ε∞, and HISS is a double range-separated hybrid. An even number of electrons was relaxed without spin, and then tested for a lower magnetic state in r²SCAN, but in the hybrids only at saddles with a narrow gap. \"HSE06, relaxed\" is no single point, but has each structure converged again in HSE06. At each charge DFT relaxed starting structures about the site, and for a full shell that stayed there a learned potential proposed more. The lowest form at the site was taken, which needn't be the lowest in the cell. Where hops were searched, it then settled, step by step, into any lower minimum that it reaches with its electrons kept, either over less than 0.2 eV or, if that minimum is no hop away, by a way no higher than its lowest hop. Values are for the settled form unless they say otherwise. H was searched throughout one sphere, of radius 3.5 Å about an O, so its forms lie at different places. At +1 it's a hydroxyl. At −1 it was searched as H⁻ on metal, and separately as a hydroxyl beside two electrons that metals trap within 4.2 Å of the H, and a level takes the lower of those in each method unless it says otherwise. That second search mostly began by drawing two metals together as the O between them made way. It had no learned potential, hops or settling, so how fast its form arises is unknown, and charge 0 wasn't started from it. A formation energy has the Fermi level at the conduction edge, counts O from ½O₂ and H from ½H₂ at rest, and has Kumagai and Oba's correction for a charge's images. A level (q/q′) is the Fermi level at which those charges tie. Levels are counted from the same method's conduction edge in the perfect cell, with its atoms at rest, so a negative one is in the gap and a positive one in the band. That edge is at Γ, from a 2×2×2 mesh. Electrons that spread over more than a quarter of the atoms are the band's, and give no value. Atoms' shares and charges, lengths and harmonic wavenumbers are r²SCAN's. A free energy adds the ideal gas and three modes for each atom that comes or goes, and no other change in the film's vibrations or edges. To see whether the glass itself had relaxed, each full shell's form was undone, with any missing O put back in the best of up to 25 holes. A form one hop away wasn't, and may include such a gain. It's the end of one of the lowest few hops, and others may end lower. In, Ga and Zn count as bonded to O within 2.65, 2.35 and 2.5 Å, and to H within 2.45, 2.2 and 2.25. A bond to O is broken or made if it passes that by 0.15 Å on both sides. Coordinates are in Å from the O, the vacant site, the H or the middle of two H.", "film's_making": "The film is modelled by 8 cubic, periodic and stoichiometric cells of 168 atoms, with no surface and no hydrogen of their own. A learned potential cooled each from a melt, at 10 K/ps from 1,900 to 700 K, at no pressure. r²SCAN relaxed the cells to zero pressure, though a cube keeps a shear stress of about 1 GPa, and aged them: it put a vacancy (neutral, and +2) or a proton at each O, or a hydride beside each metal atom, relaxed, undid that and relaxed again, and kept any form that was over 0.04 eV lower with no O–O or metal–metal bond. A wider search can still find lower ones. A sputtered or ALD film isn't made so, and its structure may differ.", "known_errors": "At 34 sites r²SCAN's search was repeated with twice the effort and another seed. Of their 60 forms, 49 kept their energy within 0.05 eV. Seven came out lower, by up to 0.4 eV (about 30% of r²SCAN's gap), and four higher, by up to 0.75. Forms in five compositions were relaxed again in cells eight times as large, in r²SCAN at the lower cutoff and with no new search. Some bare vacancies then gave their electrons to the band, and fell by 0.4 to 1.5 eV (30% of r²SCAN's gap or more), so the small cell can hold forms that a film wouldn't. They were all three neutral ones whose filled level lay within 0.3 eV of the conduction edge, three of 13 from there to 0.7, and seven of nine at +1 within 0.6, but none of 13 deeper forms. With electrons kept at the defect, 39 levels moved by 0.05 eV (root mean square; 4% of that gap), and 81 formation energies by 0.06, but 20 others, in which more than five atoms move over 0.5 Å, by 0.18 (15%). At the same structures, 16 r²SCAN levels differed in VASP by 0.04 eV, and 40 formation energies by 0.07 (root mean squares; 3 and 5% of the gap). From each method's conduction edge, 29 levels lay on average 0.57 eV higher in r²SCAN than in the RPA with G₀W₀'s edge, and 0.40 higher in HSE06 (19 and 14% of G₀W₀'s gap). DD-PBE0's and HISS's differed from the RPA's by 2 and 5% of it (root mean squares), though their gaps are 17% wider. Those tests were made before the hydroxyl was searched at −1. With about twice the starts its energy stayed within 0.05 eV at 17 of 24 sites, fell at six, by up to 0.3 eV (about 25% of r²SCAN's gap), and rose at one, by 0.4. A site then also starts from the whole cell's other minima, which lowered about one in eight, by a median of 0.3 eV and up to 1.2. Others may be missed by as much. In cells eight times as large, 20 forms with two electrons trapped beside one H were relaxed again too. Five of the nine whose filled level lay over r²SCAN's conduction edge or within 0.3 eV of it gave them to the band, but none of 11 deeper ones. With their electrons kept, their levels moved by 0.05 eV (root mean square; 3% of r²SCAN's gap). With the hydroxyl, 13 r²SCAN levels differed in VASP by 0.02 eV (2% of the gap), and 11 lay on average 0.57 eV over the RPA's, HSE06's 0.36 over, DD-PBE0's 0.04 under and HISS's 0.06 over (19, 12, 1 and 2% of G₀W₀'s gap). The correction for images puts its whole charge at the H, which by a model of two point charges lowers its level by about 0.02 eV.", "lab_check": "We found no measured thermodynamic level or formation energy of this defect in an amorphous film, so those and their trends with composition are unchecked. r²SCAN and HSE06 make H a shallow donor in crystalline ZnO, In₂O₃ and β-Ga₂O₃, as H or muonium is observed to be, while DD-PBE0 and HISS put its (+1/−1) level 0.3 eV under β-Ga₂O₃'s conduction edge. In dense amorphous InGaZnO₄ each method makes the lowest H⁺ stabler than the lowest H⁻ up to the conduction edge, in all eight cells, and in HSE06 no neutral atom was stable at any of 58 sites, as measured carriers and muons imply. A hydroxyl beside two trapped electrons, which was searched after that check, is stabler than the cell's lowest H⁺ at the edge in one of them in DD-PBE0 and HISS, and in none in r²SCAN or HSE06. With no bar set, H⁻'s filled level there (at the 50 or so sites where it stood out from the valence band) was on average 27% shallower in HSE06 than a measured state that grows with H but may be OH's, and 3 to 6% deeper in HISS and DD-PBE0. Five of hydrogen's harmonic wavenumbers in crystalline ZnO and In₂O₃ were 5.3% from measured ones in r²SCAN (root mean square, with the stretches' anharmonicity taken out), which just misses our bar of 5%. HSE06's gap of amorphous InGaZnO₄ is 21% under measured ones, and DD-PBE0's and HISS's are 8 to 9% over.", "cell": {"atoms": "In24 Ga24 Zn24 O96", "side_Å": 12.92, "film's_density_g/cm³": 5.84}, "site": "cell 8, site 155, an O that was chosen at random, apart from its cell's others", "cell's_gap_eV": {"r²SCAN": 1.45, "HSE06": 2.57, "DD-PBE0": 3.51, "HISS": 3.45, "HSE06, relaxed": 2.63}, "calculated_static_permittivity_in_the_correction": 13.1, "charges": [{"charge": "+1", "starting_structures": "58, of which 6 went to another place or bonding", "hydrogen_is": "a hydroxyl", "hydrogen": [{"nearest_O_Å": 1.001, "next_O_Å": 1.67, "between_those_O_Å": 2.61, "nearest_O's_metals": "In at 2.09 Å (5 O), Zn at 2.09 Å (4 O), In at 2.27 Å (6 O)", "Bader_charge_e": 0.62}], "from_the_chosen_site_Å": 3.31, "film's_change": {"furthest_move": "Zn by 0.40 Å", "bonds_broken": "1 Zn–O"}, "atoms_within_3.5_Å_xyz": "H 0.00 0.00 0.00; O 0.25 -0.66 -0.71; O -0.98 1.08 0.81; In -0.85 0.26 -2.23; O 0.10 -1.27 2.24; In -0.11 -2.62 0.39; Zn 2.20 -1.21 -1.22; Ga 0.10 2.51 1.24; In -1.83 -0.30 2.20; O 1.76 1.87 1.71; O -2.19 -2.03 0.78; In 1.62 0.08 2.77; O 2.03 -2.55 0.12; O 0.82 1.36 -2.86; O -2.35 1.56 -1.73; Zn -2.83 1.95 0.31", "H's_wavenumbers_cm⁻¹": [3022, 1141, 948], "formation_energy_eV": {"r²SCAN": -0.8, "HSE06": -0.63, "DD-PBE0": -0.23, "HISS": -0.26, "HSE06, relaxed": -0.6}, "of_which_the_images'_correction_in_r²SCAN_eV": 0.1, "to_add_for_a_free_energy_eV": {"for its H, against 0.05 bar of H₂": {"100 °C": 0.43, "250 °C": 0.56}}}, {"charge": "0", "searched_without": "any start from the hydroxyl beside trapped electrons, which with one electron may be a form too, and the lowest", "starting_structures": "2, of which 1 gave electrons to the conduction band", "hydrogen_is": "H on metal", "hydrogen": [{"nearest_O_Å": 2.168, "its_metals": "Zn at 1.72 Å (4 O), In at 2.13 Å (6 O)", "Bader_charge_e": -0.19}], "from_the_chosen_site_Å": 2.25, "film's_change": {"furthest_move": "O by 1.76 Å", "move_over_0.5_Å": "1 O", "bonds_broken": "1 Zn–O", "bonds_made": "1 In–O and 1 Zn–O"}, "formation_energy_eV": {"r²SCAN": 2.2, "HSE06": 2.57, "DD-PBE0": 2.61, "HISS": 2.8}}, {"charge": "−1", "searched_as": "H⁻ on metal", "starting_structures": "45, of which 8 went to another place or bonding and 10 gave electrons to the conduction band", "hydrogen_is": "H on metal", "hydrogen": [{"nearest_O_Å": 2.373, "its_metals": "Zn at 1.75 Å (4 O), In at 1.85 Å (4 O)", "Bader_charge_e": -0.45}], "from_the_chosen_site_Å": 2.32, "film's_change": {"furthest_move": "O by 1.87 Å", "move_over_0.5_Å": "1 O", "bonds_broken": "1 Zn–O", "bonds_made": "1 In–O and 2 Zn–O"}, "atoms_within_3.5_Å_xyz": "H 0.00 0.00 0.00; Zn -1.05 1.41 -0.05; In 0.24 -0.89 1.60; O -0.35 1.02 -2.11; In 1.17 -0.36 -2.33; O -1.11 1.41 1.97; O 1.56 0.67 2.13; O -0.21 -2.75 0.41; O 2.32 -1.36 -1.00; O -2.85 0.47 -0.14; O -1.05 -1.75 -2.40; In -2.36 -0.07 -2.12; Ga 2.26 2.10 1.18; O -1.62 -1.46 2.54; O 1.83 2.87 -0.45; O 2.11 -2.01 1.88", "H's_wavenumbers_cm⁻¹": [1514, 1033, 565], "highest_filled_Kohn–Sham_level_with_over_8%_on_H,_where_near_or_over_the_valence_edge_eV": {"r²SCAN": -1.15, "HSE06": -2.09, "DD-PBE0": -3.01, "HISS": -2.89, "HSE06, relaxed": -2.18}, "formation_energy_eV": {"r²SCAN": 1.08, "HSE06": 0.95, "DD-PBE0": 0.55, "HISS": 0.64, "HSE06, relaxed": 0.92}, "of_which_the_images'_correction_in_r²SCAN_eV": 0.1, "to_add_for_a_free_energy_eV": {"for its H, against 0.05 bar of H₂": {"100 °C": 0.31, "250 °C": 0.43}}}, {"charge": "−1", "searched_as": "a hydroxyl beside two trapped electrons", "starting_structures": "99, of which 52 gave electrons to the conduction band, 24 went to another place or bonding and 4 trapped their charge elsewhere in the film", "hydrogen_is": "a hydroxyl", "hydrogen": [{"nearest_O_Å": 0.995, "next_O_Å": 1.76, "between_those_O_Å": 2.7, "nearest_O's_metals": "Zn at 1.94 Å (4 O), Zn at 1.95 Å (4 O), In at 2.56 Å (4 O)", "Bader_charge_e": 0.61}], "trapped_electrons": {"of_the_highest_filled_level": "In with 4 O has 26% (and gains 0.80 e), In with 5 O has 10% (and gains 0.26 e)", "closest_of_those_metals": "In–In at 2.98 Å, against 3.67 in the perfect film"}, "from_the_chosen_site_Å": 3.28, "film's_change": {"furthest_move": "Zn by 1.92 Å", "move_over_0.5_Å": "1 Zn, 5 O and 1 In", "bonds_broken": "3 In–O and 2 Zn–O", "bonds_made": "1 In–O, 1 Ga–O and 4 Zn–O"}, "atoms_within_3.5_Å_xyz": "H 0.00 0.00 0.00; O -0.95 -0.15 -0.25; O 1.37 0.21 1.09; Zn -0.03 0.91 2.18; Zn -1.58 -1.44 1.06; Zn -1.63 1.60 -0.76; O -0.88 2.46 0.93; Zn 1.98 -1.58 1.37; O 0.19 -2.62 1.30; Zn 2.86 0.85 0.12; In -1.14 -1.29 -2.53; O -1.20 -0.56 2.82; O 2.50 0.67 -1.80; O 2.33 -2.07 -0.70; O -0.71 2.31 -2.23; In 1.84 -1.14 -2.66; In 0.55 -3.33 -0.66", "H's_wavenumbers_cm⁻¹": [3128, 1133, 980], "trapped_electrons'_Kohn–Sham_level_eV": {"r²SCAN": -0.33, "HSE06": -0.88, "DD-PBE0": -1.7, "HISS": -1.33, "HSE06, relaxed": -0.98}, "formation_energy_eV": {"r²SCAN": 1.14, "HSE06": 0.84, "DD-PBE0": 0.44, "HISS": 0.57, "HSE06, relaxed": 0.79}, "of_which_the_images'_correction_in_r²SCAN_eV": 0.09, "relaxed_at_+1,_in_r²SCAN_at_the_lower_cutoff": {"over_the_form_given_at_+1_eV": 0.4, "film's_furthest_atom_from_its_first_place_Å": 2.28}}], "level_(+1/−1)_from_the_conduction_edge_eV": {"r²SCAN": 0.94, "HSE06": 0.73, "DD-PBE0": 0.34, "HISS": 0.41, "HSE06, relaxed": 0.69}, "that_level_with_each_form_at_−1_eV": {"searched as H⁻ on metal": {"r²SCAN": 0.94, "HSE06": 0.79, "DD-PBE0": 0.39, "HISS": 0.45, "HSE06, relaxed": 0.76}, "searched as a hydroxyl beside two trapped electrons": {"r²SCAN": 0.97, "HSE06": 0.73, "DD-PBE0": 0.34, "HISS": 0.41, "HSE06, relaxed": 0.69}}, "stable_charge_at_the_conduction_edge,_before_any_hop": {"r²SCAN": "+1", "HSE06": "+1", "DD-PBE0": "+1", "HISS": "+1", "HSE06, relaxed": "+1"}, "those_methods_agree_on_it": true, "notes": ["At charge 0, in relaxed HSE06, the electrons lie in the conduction band, so there is no value.", "At charge 0, the program warns of gap_may_close in relaxed HSE06.", "At charge 0, relaxing in HSE06 led to another structure, with a move of 1.0 Å, so that has no value.", "In the first form at −1, the film doesn't go back once the defect is undone, but in r²SCAN stays 0.27 eV over where it began.", "In the second form at −1, the film doesn't go back once the defect is undone, but in r²SCAN stays 0.39 eV over where it began."], "note_on_the_runs": "A run of rough relaxations has up to four, with the time of all and the steps of the longest.", "run_times": ["rough r²SCAN relaxations of a search, in our DFT code, 32 runs (168 to 169 atoms): 45 to 474 s each on 8 vCPUs (AMD EPYC).", "relaxations with a learned potential, and not DFT, 2 runs (169 atoms): 3 to 6 s each on one shared H100.", "r²SCAN relaxation and single point, in our DFT code, 6 runs (168 to 169 atoms): 193 to 402 s each on 8 vCPUs (AMD EPYC, Intel Xeon).", "single points in HSE06, DD-PBE0, HISS, with the search for lower states, in our DFT code, 4 runs (168 to 169 atoms): 39 to 204 s each on one H200.", "HSE06 relaxation and single point, in our DFT code, 4 runs (168 to 169 atoms): 21 to 65 s each on one H200.", "r²SCAN force constants by finite differences, in our DFT code, 3 runs (169 atoms): 205 to 758 s each on 8 vCPUs (AMD EPYC, Intel Xeon).", "the molecule H₂ in each method, in our DFT code (2 atoms): 114 s on 8 vCPUs (AMD EPYC).", "rough r²SCAN relaxations of a search, in our DFT code, 27 runs (168 to 169 atoms): 162 to 3,176 s each on 4 vCPUs (AMD EPYC, Intel Xeon).", "single points in HSE06, DD-PBE0, HISS, with the search for lower states, in our DFT code (169 atoms): 42 s on one H100.", "HSE06 relaxation and single point, in our DFT code (169 atoms): 25 s on one H100.", "r²SCAN relaxation and single point, in our DFT code (168 atoms): 18 s on one H100.", "single points in r²SCAN, HSE06, DD-PBE0, HISS, with the search for lower states, in our DFT code (168 atoms): 133 s on one H100.", "single points in HSE06, with the search for lower states, in our DFT code (168 atoms): 36 s on one H200."]}